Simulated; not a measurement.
{"formula": "EuTe", "space_group": "Fm-3m", "property": "sound speeds, the Debye temperature, and rough estimates of the thermal conductivity", "method": {"name": "Christoffel's equation for sound, starting from the crystal as relaxed in rVV10", "program": "VASP 6.6.1", "run_in": "rVV10", "by_quantity": ["Debye temperature, longitudinal speed of sound, transverse speed of sound: rVV10, from the elastic constants"], "in_general": "The elastic constants, from strained cells in the ground state's own method, give the speeds and the Debye temperature. Cahill's model gives the conductivity of a glass, and Slack's formula a rough one for the crystal, with no scattering calculated and the anharmonicity guessed from Poisson's ratio. In our test on 51 measured crystals, with r²SCAN's elastic constants, Slack's was typically off by a factor of 2.6, either way. The ground state's own program gives the stresses. Our own scripts fit the elastic constants to them, and apply the published formulas.", "caveats": ["The ground state's runs didn't search the filling of the open d or f shell, so a state of lower energy, perhaps with a gap, may have been missed."]}, "values": {"longitudinal_sound_speed_of_a_polycrystal_in_km/s": 3.24, "shear_sound_speed_of_a_polycrystal_in_km/s": 1.91, "Debye_mean_of_the_sound_speeds_in_km/s": 2.05, "highest_sound_speed_in_any_direction_in_km/s": 3.86, "lowest_sound_speed_in_any_direction_in_km/s": 1.52, "acoustic_impedance_of_a_polycrystal_in_MRayl": 21.5, "Debye_temperature_from_the_elastic_constants_in_K": 187, "least_lattice_thermal_conductivity_at_300_K_by_Cahill's_model_in_W/(m_K)": 0.36, "lattice_thermal_conductivity_at_300_K_by_Slack's_formula_in_W/(m_K)": null}, "structure": {"cell": {"a": 6.536}, "sites": [["Eu", "4a", 0, 0, 0], ["Te", "4b", 0.5, 0.5, 0.5]], "relaxed_in": "rVV10", "starting_structure": "a measured one from the Crystallography Open Database"}, "notes_on_the_results": {"notes": ["Sound, from the elastic constants by VASP's rVV10: in a polycrystal 3.24 km/s lengthwise and 1.91 in shear, from a bulk modulus of 37.3 GPa, a shear modulus of 24.3 GPa and a density of 6.65 g/cm³. Its acoustic impedance is 21.5 MRayl.", "The three waves' speeds in km/s are 3.86, 1.52 and 1.52 along a. Over all directions they range from 1.52 to 3.86.", "Debye temperature: 187 K, from a mean speed of 2.05 km/s, which is over the single crystal's directions and weights the slowest waves most.", "Cahill's model gives 0.36 W/(m K) at 300 K for the conductivity that its lattice would have as a glass, which is roughly the least that it could have.", "In rVV10 it is a metal, whose electrons carry and scatter heat, so Slack's estimate is left out."]}, "run_times": {"this_calculation": ["The learned potential PET-OMat, finite-difference Hessian to precondition DFT's relaxation, 3 runs (2 atoms): 1 s each on 4 vCPUs (AMD EPYC), summing to 3 s.", "VASP, rVV10 relaxation in a fixed cell for the elastic constants, 3 runs (2 atoms, 18×18×18 k-mesh, spin-polarised, 1 step): 3.0 to 6.5 min each on 16 vCPUs (AMD EPYC), summing to 16 min.", "Together these used 4.2 vCPU-hours."]}}